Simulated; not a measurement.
{"formula": "Rb2NiF4", "space_group": "I4/mmm", "property": "lattice thermal conductivity", "of": {"temperature_K": 600}, "method": {"name": "the phonons' Boltzmann equation with three-phonon, four-phonon and isotope scattering but none by spins, and wave-like tunnelling between branches, on forces from r²SCAN+U", "program": "The DFT code, phono3py 4.13 and FourPhonon 1.3, with our own scripts for the force constants", "known_error": "In our tests near 300 K, some in PBEsol, crystals that were too anharmonic for this method or had imaginary modes came out at 0.3 to 4 times the measured value."}, "notes": ["The crystal is taken as perfectly ordered, and any mixing of its elements on one kind of site, as in a solid solution, would usually lower the conductivity, and greatly if their masses differ widely.", "An element's sites are numbered in the order in which the structure lists them.", "Wavevectors q are in the reciprocal axes of the conventional cell.", "The remaining notes are on the crystal's structure and ground state.", "In our tests on five chlorides and bromides, the gap in r²SCAN with a U was up to 1.5 eV too narrow. We have tested no fluoride, whose gap may be several eV too narrow.", "r²SCAN+U can choose the wrong magnetic order, or give one to a crystal that really has none."], "caution": "Some of these results are doubtful; see the notes after them.", "structure": {"cell": {"a": 4.09, "c": 13.699}, "sites": [["Rb", "4e", 0, 0, 0.3535], ["Ni", "2a", 0, 0, 0], ["F", "4c", 0, 0.5, 0], ["F", "4e", 0, 0, 0.1462]], "relaxed_in": "r²SCAN+U (U = 2.4 eV on Ni)", "starting_structure": "a calculated one from the Materials Project"}, "values": {"conductivity_W_per_m_K": null}, "ground_state": {"method": "r²SCAN+U", "program": "dft", "energy_above_hull_meV_per_atom": 0, "magnetic_order": "antiferromagnetic"}, "notes_on_the_results": {"notes": ["The conductivity isn't settled, since in displacements as large as thermal motion's at 600 K the cubic forces are 37.5% of the harmonic ones, and we trust force constants of the lattice at rest only up to 30%. The fitted force constants give no imaginary phonon.", "Its phonons' widths are on average 10.4% of their frequencies, where we trust this perturbation theory only up to 8%. The solution itself came to 1.48 W/(m K), as a mean over directions. That and the figures below may be far off, and count as no values. In our tests, crystals that were too anharmonic mostly came out at 0.4 to 0.9 times their measured conductivities, but CuI at 4 times. The force constants were fitted to the forces in 50 randomly displaced supercells, with Born charges found by perturbation theory with PBEsol+U, on the crystal as relaxed in that, with a U of 6.2 eV on Ni.", "By direction, the solution came to 1.70 W/(m K) in the plane of a and b, and 1.06 along c.", "The forces are those of the antiferromagnetic state that was calculated, at 0 K. Its spins then have less symmetry than the crystal, so the fit averages the force constants over their domains, and misses the harmonic forces by 0.5%. Heat that the spins carry is left out, and so is their scattering of phonons. That scattering would lower the lattice's part, above all where the spins are disordered. In our test at 300 K, MnF₂, MnO and MnTe, and NiO and Fe₂O₃ with a U, came out at 0.7 to 1.4 times their measured conductivities, but Cr₂O₃ at 3.4 times.", "The heat capacity is 2.47 MJ/(m³ K). In displacements as large as classical thermal motion's, the cubic forces are 38% of the harmonic ones. The strongest bonds set that figure, which says little of a loosely held atom. Over all the modes, most of which carry little heat, the phonons' widths are on average 10.4% of their frequencies. Four-phonon collisions make 17% of the scattering of those that carry the heat.", "Half of the heat is carried by phonons below 40 cm⁻¹, and nine tenths below 175, in a spectrum that reaches 479. Half is carried by free paths of over 11 nm, in modes that hold 0.68% of the heat capacity. Half is carried by phonons that are faster than 2.2 km/s, and half by those that live longer than 3.5 ps. These medians follow whichever modes still carry the heat, so more scattering can raise them.", "By frequency, in steps of 50 cm⁻¹ from zero, the shares of the heat are 59, 23, 5, 4, 2 and 3%, with 4% above 300. By branch, counted from the lowest at each wavevector, the first 6 carry 34, 25, 20, 1, 3 and 1%, and the other 15 together 16%.", "These are the 8 modes with the largest shares of the heat on this mesh of 1,690 wavevectors, each with its number of equivalent wavevectors, its frequency, speed and lifetime, and their joint share: branch 3 at q = (1/13, 0, 1/5), ×8, 32 cm⁻¹, 4.1 km/s, 13 ps, 4.8%; branch 1 at q = (1/13, 0, 0), ×4, 11 cm⁻¹, 1.9 km/s, 88 ps, 4.4%; branch 3 at q = (1/13, 0, 0), ×4, 29 cm⁻¹, 4.5 km/s, 14 ps, 4.0%; branch 1 at q = (0, 0, 1/5), ×2, 8 cm⁻¹, 1.6 km/s, 230 ps, 3.1%; branch 2 at q = (0, 0, 1/5), ×2, 8 cm⁻¹, 1.6 km/s, 230 ps, 3.1%; branch 1 at q = (1/13, 0, 1/5), ×8, 19 cm⁻¹, 2.5 km/s, 17 ps, 2.4%; branch 2 at q = (1/13, 0, 1/5), ×8, 20 cm⁻¹, 2.7 km/s, 11 ps, 1.8%; branch 2 at q = (1/13, 1/13, 1/5), ×8, 25 cm⁻¹, 2.5 km/s, 13 ps, 1.6%. The modes nearest Γ also stand for the longer waves that the mesh misses, so their shares, and those of the lowest frequencies, depend on the mesh. The four-phonon rates are sampled at random, so the lifetime and share of a mode that is scattered mostly that way can be far off.", "It would be 19% higher without four-phonon scattering, the same with one isotope of each element, and 1% lower by relaxation times, which treat every collision as resisting the flow. Tunnelling between modes gives 18% of it, or 0.26 W/(m K), which is left out of the shares of the heat above. Our own correction for the longest sound waves, which phono3py's mesh samples poorly, gives 10% of the conductivity. In grains of 100 nm, whose walls scatter every phonon, it is 1.22 W/(m K), or 82% as much. That includes 0.26 W/(m K) of tunnelling, which was calculated again with the walls' scattering added to the modes' widths. Of the heat in those grains, tunnelling aside, half is carried below 53 cm⁻¹ and nine tenths below 232, and the lowest three branches carry 74%. With tunnelling, the conductivity within such a grain is 1.45 W/(m K) along a, 1.45 along b and 0.76 along c. Tunnelling isn't calculated again for the mean values without four-phonon scattering and with one isotope of each element, but is held at 0.26 W/(m K).", "By the fitted force constants, the lowest optical mode at Γ is 80 cm⁻¹, moving the atoms mostly perpendicular to c, with 95% of its kinetic energy on Rb; and the lowest mode of the waves that double the cell, at the zone-boundary point q = (0, 0, 1), is 29 cm⁻¹, moving the atoms mostly perpendicular to c, with 54% of its kinetic energy on Rb, 26% on F (14% on F1 and 12% on F2) and 21% on Ni. Under 40 cm⁻¹ the fit can be off by tens of cm⁻¹, and can hide a weak instability. A mode can be low because its atoms are heavy, so these shares needn't show which atom is held most loosely.", "At 600 K its phonons are strongly damped. Heat then also shifts their frequencies, which is left out, and can change the value by a third or more.", "A separate calculation of its harmonic spectrum, by frozen waves, found no imaginary mode at its own wavevectors."]}, "run_times": {"this_property": ["Drawing of randomly displaced supercells: 1 s on 4 vCPUs (AMD EPYC).", "r²SCAN+U single point, 54 runs (spin-polarised): from 11 s (56 atoms, 4 k-points) to 47 s (70 atoms, 9 k-points) on 16 vCPUs (AMD EPYC), summing to 18 min.", "PBEsol+U single point, 2 runs (14 atoms, spin-polarised): 9 s (36 k-points) and 18 s (200 k-points) on 4 vCPUs (AMD EPYC).", "PBEsol+U relaxation (14 atoms, 36 k-points, spin-polarised, 5 steps): 11 s on 4 vCPUs (AMD EPYC).", "PBEsol+U single point with band energies, 2 runs (14 atoms, 200 k-points, spin-polarised): 11 s (bands at 44 k-points) and 14 s (bands at 74 k-points) on 16 vCPUs (AMD EPYC).", "PBEsol+U single point with band energies (14 atoms, 200 k-points, bands at 11 k-points, spin-polarised): 20 s on 4 vCPUs (AMD EPYC).", "PBEsol+U DFPT permittivity and Born charges with their ground state (14 atoms, 36 k-points, further k-points of its own for the field's response, spin-polarised): 18 s on 16 vCPUs (AMD EPYC).", "phono3py and FourPhonon, phonon Boltzmann transport with three-phonon scattering and randomly sampled four-phonon processes, after a fit of force constants to given forces (7 atoms, 1,690 three-phonon q-points): 3.5 min on 16 vCPUs (AMD EPYC).", "Together these used 6.0 vCPU-hours."]}}